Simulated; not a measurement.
{"formula": "Zr6SbN", "space_group": "R-3", "property": "Mössbauer parameters", "of": {"nucleus": "121Sb"}, "method": {"name": "r²SCAN", "program": "dft", "known_error": "In our tests its isomer shifts missed 16 measured ones by 0.5 mm/s on average, and its quadrupole couplings missed 83 measured ones of various elements, three of them Sb's, by 10% in the median."}, "notes": ["The parameters are for atoms at rest. Velocities are for the γ ray of 37.13 keV. The coupling is eQVzz, for the ground level's tabulated quadrupole moment Q of −543 mb (Stone, IAEA, INDC(NDS)-0833, 2021).", "The isomer shift is against InSb, from the density at the nucleus by a straight line that is fitted to the measured shifts of 16 sites. In our tests that line put InSb itself at +0.47 mm/s, and not at zero. How well it ranks similar crystals hasn't been tested.", "Spin–orbit coupling is left out, which can move the gradients at and beside Sb. In our tests it moved some heavy elements' by next to nothing, and Bi's in Bi₂Se₃ by over half."], "structure": {"cell": {"a": 8.611, "c": 7.642}, "sites": [["Zr", "18f", 0.0808, 0.5016, 0.3214], ["Sb", "3a", 0, 0, 0], ["N", "3b", 0, 0, 0.5]], "relaxed_in": "r²SCAN", "starting_structure": "a calculated one from the Alexandria database"}, "values": {"sites": {"Sb": {"isomer_shift_mm_per_s": 2.46, "quadrupole_coupling_mm_per_s": -2.9, "Vzz_1e21_V_per_m2": 6.62, "asymmetry": 0, "Vzz_axis": "along c"}}}, "ground_state": {"method": "r²SCAN", "program": "dft", "energy_above_hull_meV_per_atom": 92, "magnetic_order": "none"}, "notes_on_the_results": {"notes": ["By Löwdin's projections, Sb's valence shell holds 1.48 s and 3.74 p electrons, of which the p orbital along the axis of Vzz holds 1.24 electrons, and the two across it 1.25 each on average. These counts move charge from anions to cations, so they compare only between sites with like neighbours, and to about 0.03 electron. In our tests an imbalance of under 0.2 electron followed the gradient poorly. In a few test crystals an s electron was worth about −19 mm/s of shift, and a p electron +1."]}, "run_times": {"this_property": ["r²SCAN single point with electric field gradients, 2 runs (8 atoms): 9 s (1,280 k-points) and 17 s (2,500 k-points) on 16 vCPUs (AMD EPYC).", "r²SCAN single point (8 atoms, 540 k-points): 20 s on 4 vCPUs (AMD EPYC).", "Together these used 8.3 vCPU-minutes."]}}